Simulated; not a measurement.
{"formula": "Rb2AuGaH6", "space_group": "Cm", "property": "refractive index and optical absorption", "method": {"name": "r²SCAN by independent particles, moved to HSE06's gap, without excitons, local fields, phonons or spin–orbit coupling", "program": "dft", "known_error": "In our tests on 54 crystals with direct gaps over 1.2 eV, it missed the refractive index measured below the gap by 3% on average, while Abbe numbers were about a quarter too high, and absorption near the edge was often only half the measured."}, "notes": ["If p, d or f levels of Au form a band edge, spin–orbit coupling mixes them, which can shrink the spread between polarisations.", "Coordinates of k are in the reciprocal axes of the conventional cell.", "The remaining notes are on the crystal's structure and ground state.", "The gap in r²SCAN is typically 20 to 30% too narrow, by our tests.", "With spin–orbit coupling a gap in r²SCAN is usually too narrow, so it needn't be nearer the real one than the gap without."], "caution": "Some of these results are doubtful; see the notes after them.", "values": {"refractive_index_at_long_wavelengths": 1.78, "electronic_permittivity": 3.17, "refractive_index_at_589_nm": 1.83, "birefringence_at_long_wavelengths": 0.015, "birefringence_at_589_nm": 0.009, "abbe_number": 22, "onset_of_direct_absorption_at_1_per_μm_eV": 4.88, "onset_above_band_gap_eV": 0.07, "onset_of_direct_absorption_at_10_per_μm_eV": 4.91, "direct_absorption_at_589_nm_per_μm": 0, "efficiency_of_an_ideal_solar_cell_0.5_μm_thick_by_direct_absorption_percent": 0.0}, "structure": {"cell": {"a": 8.514, "b": 8.515, "c": 6.152, "beta": 125.43}, "sites": [["Rb", "4b", 0, 0.2457, 0], ["Au", "2a", 0.0841, 0, 0.586], ["Ga", "2a", 0.5141, 0, 0.513], ["H", "2a", 0.2198, 0, 0.9133], ["H", "2a", 0.6495, 0, 0.4127], ["H", "2a", 0.6517, 0, 0.8313], ["H", "2a", 0.9466, 0, 0.2598], ["H", "4b", 0.3898, 0.1555, 0.4186]], "relaxed_in": "r²SCAN", "starting_structure": "a calculated one from the Alexandria database"}, "ground_state": {"method": "r²SCAN", "program": "dft", "energy_above_hull_meV_per_atom": 32, "magnetic_order": "none"}, "notes_on_the_results": {"notes": ["Every transition is moved up by 0.56 eV, which makes the least direct gap 4.88 eV, as in HSE06. The band gap in HSE06 is 4.81 eV, and without phonons nothing is absorbed between the two.", "The transition across r²SCAN's least direct gap, at a point near k = (0.57, 0.57, −0.24), is allowed: its Kane energy 2|p|²/m is 1.34 eV, as a mean over polarisations.", "Some polarisation reaches 1 per μm at 4.88 eV, and at 5.00 eV all of them do, a spread of 0.13 eV. The first polarisation lies along b and the last nearly perpendicular to the ab plane, 90° apart.", "Up to 12 eV, the mean ε₂, smoothed by 0.1 eV, has 5 peaks, of which the lowest in energy and the most prominent are 3.7 at 5.2 eV, 4.5 at 5.9 eV, 4.8 at 6.6 eV and 2.7 at 8.5 eV.", "Spin–orbit coupling, which is left out, narrows the least direct gap by 0.15 eV, and may move the onsets by as much.", "The onsets share the error of HSE06's gap. In our tests on crystals other than halides to which it gave 4 to 6 eV, HSE06 missed 14 measured band gaps by 0.4 eV on average, nearly always too narrow, and 28 edges of absorption by as much, either way."]}, "run_times": {"this_property": ["HSE06 single point with band energies (10 atoms, 3×3×3 k-mesh, bands at 7 k-points): 15 s on 16 vCPUs (Intel Xeon).", "r²SCAN single point with independent-particle optics (10 atoms, 100 k-points, 65 bands, k·p interpolation between the k-points): 63 s on 4 vCPUs (Intel Xeon).", "r²SCAN single point with independent-particle optics (10 atoms, 100 k-points, 1 k-point for the optics, 20 empty bands): 23 s on 4 vCPUs (Intel Xeon).", "Together these used 9.7 vCPU-minutes."]}}